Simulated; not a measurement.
{"formula": "Ba2In2Sb3", "space_group": "C2/m", "property": "electric field gradients and quadrupole couplings", "method": {"name": "r²SCAN+rVV10", "program": "dft", "known_error": "In our tests on 74 crystals, 83 quadrupole couplings of various elements lay typically 10% from the measured ones, and within 25% four times in five, though small ones can be far off."}, "notes": ["The gradients are for atoms at rest. Vzz is the tensor's principal value of largest size. A coupling is the size of eQVzz/h, for the isotope's tabulated quadrupole moment Q (Stone, IAEA, INDC(NDS)-0833, 2021). A site's number counts its element's sites in the structure's order.", "Spin–orbit coupling is left out, which can move the gradients at and beside In and Sb. In our tests it moved some heavy elements' by next to nothing, and Bi's in Bi₂Se₃ by over half."], "caution": "Some of these results are doubtful; see the notes after them.", "structure": {"cell": {"a": 17.499, "b": 4.794, "c": 14.598, "beta": 125.67}, "sites": [["Ba", "4i", 0.1003, 0, 0.4619], ["Ba", "4i", 0.2387, 0, 0.8405], ["In", "4i", 0.0981, 0, 0.1664], ["In", "4i", 0.4499, 0, 0.191], ["Sb", "4i", 0.1057, 0, 0.9553], ["Sb", "4i", 0.3463, 0, 0.6881], ["Sb", "4i", 0.4143, 0, 0.3562]], "relaxed_in": "r²SCAN+rVV10", "starting_structure": "a calculated one from the Alexandria database"}, "values": {"sites": {"Ba1": {"Vzz_1e21_V_per_m2": 2.51, "asymmetry": 0.7, "isotope": "137Ba", "quadrupole_coupling_size_MHz": 14.3, "highest_NQR_line_MHz": 7.73}, "Ba2": {"Vzz_1e21_V_per_m2": 3.17, "asymmetry": 0.48, "isotope": "137Ba", "quadrupole_coupling_size_MHz": 18.1, "highest_NQR_line_MHz": 9.39}, "In1": {"Vzz_1e21_V_per_m2": 1.86, "asymmetry": 0.11, "isotope": "115In", "quadrupole_coupling_size_MHz": 34.7, "highest_NQR_line_MHz": 5.78}, "In2": {"Vzz_1e21_V_per_m2": -4.46, "asymmetry": 0.1, "isotope": "115In", "quadrupole_coupling_size_MHz": 83.3, "highest_NQR_line_MHz": 13.9}, "Sb1": {"Vzz_1e21_V_per_m2": -14.3, "asymmetry": 0.51, "Vzz_axis": "towards a neighbouring In", "isotope": "121Sb", "quadrupole_coupling_size_MHz": 188, "highest_NQR_line_MHz": 53.9}, "Sb2": {"Vzz_1e21_V_per_m2": 9.02, "asymmetry": 0.95, "Vzz_axis": "along b", "isotope": "121Sb", "quadrupole_coupling_size_MHz": 118, "highest_NQR_line_MHz": 31.6}, "Sb3": {"Vzz_1e21_V_per_m2": 32.5, "asymmetry": 0.29, "Vzz_axis": "at 17° to its shortest bond (to In)", "isotope": "121Sb", "quadrupole_coupling_size_MHz": 427, "highest_NQR_line_MHz": 126}}}, "ground_state": {"method": "r²SCAN+rVV10", "program": "dft", "energy_above_hull_meV_per_atom": 36, "magnetic_order": "none"}, "notes_on_the_results": {"notes": ["By Löwdin's projections, Sb1's p orbital along the axis of Vzz holds 1.27 electrons, and the two across it 1.14 each on average; Sb2's p orbital along the axis of Vzz holds 1.15 electrons, and the two across it 1.26 each on average; Sb3's p orbital along the axis of Vzz holds 1.02 electrons, and the two across it 1.35 each on average. These counts move charge from anions to cations, so they compare only between sites with like neighbours, and to about 0.03 electron. In our tests such counts followed large changes of a gradient, but not always those of about 10%.", "At Ba1, Ba2, In1 and In2, a coarser mesh of k-points may change the gradient by up to a quarter, or by 0.04 × 10²¹ V/m² where it is small.", "Where the asymmetry is near 1, Vzz's sign and axis say little."]}, "run_times": {"this_property": ["r²SCAN+rVV10 single point with electric field gradients, 2 runs (14 atoms): 26 s (225 k-points) and 37 s (432 k-points) on 16 vCPUs (AMD EPYC).", "r²SCAN+rVV10 single point (14 atoms, 225 k-points): 38 s on 16 vCPUs (AMD EPYC).", "Together these used 27 vCPU-minutes."]}}